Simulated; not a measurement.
{"formula": "Sr2CaPd7Pt2", "space_group": "R-3m", "property": "Bader charges", "method": {"name": "r²SCAN, with Bader's analysis of the density", "program": "our DFT code", "known_error": "In our tests on over 100 crystals, our DFT code's and VASP's mean charges of an element differed by 0.01 e in the median, and by about 0.3 e at most, in perchlorates, where our DFT code's match a calculation with all the electrons."}, "notes": ["Sites are numbered by element in the order of the structure's list, and are given only where an element's atoms differ by 0.05 e or more.", "A Bader charge is not an oxidation state: in a salt it's usually smaller, and in an alloy it also counts how the atoms share the space.", "Our own script averages the atoms' charges, and gives any maximum of the density on a bond between two like atoms of a non-metal or metalloid to those atoms.", "Electrons between the atoms, as in an electride, count as an atom's unless the density has a maximum there.", "The values leave out spin–orbit coupling."], "caution": "The crystal's structure or ground state is in some doubt; see the notes after the results.", "values": {"mean_charges_e": {"Sr": 1.34, "Ca": 1.48, "Pd": -0.44, "Pt": -0.52}, "charges_of_unlike_sites_e": {"Pd1": -0.63, "Pd2": -0.41}, "mean_basin_volumes_Å3": {"Sr": 17.5, "Ca": 13.8, "Pd": 19.8, "Pt": 20.8}}, "structure": {"cell": {"a": 5.437, "c": 26.816}, "sites": [["Sr", "6c", 0, 0, 0.1389], ["Ca", "3a", 0, 0, 0], ["Pd", "3b", 0, 0, 0.5], ["Pd", "18h", 0.166, 0.834, 0.2516], ["Pt", "6c", 0, 0, 0.3327]], "relaxed_in": "r²SCAN", "starting_structure": "a calculated one from the Open Quantum Materials Database"}, "ground_state": {"method": "r²SCAN", "program": "our DFT code", "energy_above_hull_meV_per_atom": 95, "magnetic_order": "ferromagnetic", "kind_of_order_is_decided_in_this_method": false}, "notes_on_the_results": {"notes": ["The remaining notes are on the crystal's structure and ground state.", "The magnetic order is undecided, since the lowest states are too close to rank with confidence. DFT often gives a metal weak moments that the real one lacks, so this one's may not be real.", "The moments vanish in a run with spin–orbit coupling, so the magnetic order that is given may exist only without it."]}, "run_times": {"this_property": ["Our DFT code, r²SCAN single point with Bader charges (12 atoms, 500 k-points, spin-polarised): 52 s on 16 vCPUs (Intel Xeon)."]}}